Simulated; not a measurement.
{"formula": "Fe2Sb3As", "space_group": "Pm", "property": "magnetic ground state among collinear orders", "method": {"name": "r²SCAN", "program": "dft", "known_error": "On metals of V to Ni other than oxides and halides in our tests, it told rightly whether a magnet has a net moment or is an antiferromagnet in 82 of 96, made strong magnets' net moments 14% too large on average, and gave moments to 13 of 22 that have no magnetic order. Its competing phases and elements may have used any of our builds. Put on one zero, their energies agreed within 0.13 meV per atom in nine of ten, but about one magnetic run in fifty ended in another state."}, "notes": ["The moments are spins alone, and a site's is that within a sphere whose radius is about 0.4 of its atom's shortest bond.", "A label such as Fe1 counts that element's sites, in the structure's order.", "The values with spin–orbit coupling rest on a further run, with no atom moved and the spins started along c. All the others leave it out.", "The polarisation is averaged over about 0.1 eV.", "Moments that are too large can reverse the polarisation's sign, as they do in iron.", "r²SCAN puts the magnetic metals Cr, Fe and Co too low in energy beside many of their compounds, so one that has been made can seem unstable, most of all where that element is among its competing phases.", "In our tests r²SCAN made most magnetic metals' net moments too large, a few by over half. A weak moment can be several times too large, and even a large one may not be real."], "caution": "Some of these results are doubtful; see the notes after them.", "structure": {"cell": {"a": 5.554, "b": 3.364, "c": 6.381, "beta": 91.53}, "sites": [["Fe", "1a", 0, 0, 0], ["Fe", "1b", 0.4663, 0.5, 0.4783], ["Sb", "1a", 0.1716, 0, 0.6259], ["Sb", "1a", 0.7685, 0, 0.346], ["Sb", "1b", 0.662, 0.5, 0.8525], ["As", "1b", 0.2855, 0.5, 0.1342]], "relaxed_in": "r²SCAN", "starting_structure": "a calculated one from the Open Quantum Materials Database"}, "values": {"magnetic_order": "ferrimagnetic", "kind_of_order_is_decided_in_this_method": true, "net_moment_μB_per_formula_unit": 0.91, "magnetisation_T": 0.089, "site_moments_μB": {"Fe1": 2.14, "Fe2": -1.31, "As": -0.03}, "spin_polarisation_at_fermi_level_percent": 19, "with_spin_orbit": {"sizes_of_spin_moments_μB": {"Fe": {"from": 1.3, "to": 2.13}}, "net_spin_moment_μB_per_formula_unit": 0.92}, "without_it_on_the_same_k_points": {"sizes_of_spin_moments_μB": {"Fe": {"from": 1.3, "to": 2.14}}, "net_spin_moment_μB_per_formula_unit": 0.92}, "list_of_orders": [{"order": "spins opposed in none of the Fe1–Fe1 pairs at 3.33 Å, all of the Fe1–Fe2 pairs at 4.30 Å, none at 4.57 Å and all at 4.61 Å", "energy_meV_per_magnetic_atom": -13.5}, {"order": "spins opposed in none of the Fe1–Fe1 pairs at 3.33 Å, none of the Fe1–Fe2 pairs at 4.30 Å, all at 4.57 Å and none at 4.61 Å", "energy_meV_per_magnetic_atom": -13.2}, {"order": "spins opposed in none of the Fe1–Fe1 pairs at 3.33 Å, none of the Fe1–Fe2 pairs at 4.30 Å, all at 4.57 Å and all at 4.61 Å", "energy_meV_per_magnetic_atom": -10.7}, {"order": "parallel spins", "energy_meV_per_magnetic_atom": 0}, {"order": "spins opposed in all of the Fe1–Fe1 pairs at 3.33 Å, half of the Fe1–Fe2 pairs at 4.30 Å, half at 4.57 Å and half at 4.61 Å", "energy_meV_per_magnetic_atom": 21}, {"order": "the ground state's order (spins opposed in none of the Fe1–Fe1 pairs at 3.33 Å, all of the Fe1–Fe2 pairs at 4.30 Å, all at 4.57 Å and all at 4.61 Å)", "energy_meV_per_magnetic_atom": 25}]}, "ground_state": {"method": "r²SCAN", "program": "dft", "energy_above_hull_meV_per_atom": 90}, "notes_on_the_results": {"notes": ["By their coarse meshes of k-points, the list's energies can be several meV off.", "Spins are parallel out to 3.36 Å, and opposed in all of the Fe1–Fe2 pairs at 4.29 Å and in all at 4.59 Å.", "This is the lowest state found from 23 collinear starts. The list's distances and energies, per Fe, are from rougher runs with fewer k-points, on the structure relaxed from parallel spins. With the two compared states relaxed and with the full k-points, this state lies 22 meV per Fe below parallel spins. The order that is lowest in the list ends 8.3 meV per Fe above this one. The list leaves out further states, from +1.6 up."]}}